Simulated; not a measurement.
{"series": "XPS shifts: split H₂ molecules in amorphous In–Zn oxide (In:Zn = 1:5)", "what_changes": "the site", "about": "These values are gathered from the members' own records, and the series may have further members that aren't given here. A pair of members is compared in the methods that have both. The methods disagree on it if two put it in opposite orders, each by more than any stated margin, and it's otherwise too close to tell if one is within that margin. Signs are counted likewise. A percentage is null where the mean size is within the margin. Agreement between methods doesn't show that they're right.", "quantities": [{"quantity": "the change from the perfect film in the mean initial-state shift of the O other than a hydroxyl's within 4 Å of the defect at charge 0, in eV", "methods_and_checks": ["Plane-wave PAW DFT in VASP 6.6.1, with the potentials In_d, Ga_d_GW, Zn, O and H, at 450 eV, in a periodic amorphous cell of about 72 metal atoms, made self-consistent at the one k-point (¼, ¼, ¼). Each run begins with a rough one in PBEsol, which in a charged cell gives a BRMIX warning, as it starts from neutral atoms. Every run is a single point at a structure that r²SCAN relaxed in our DFT code, in a cell that a learned potential had quenched. A defect's structure is a minimum from a search about one site. It needn't be the lowest there, nor its charge the stable one. The cell has one defect for about 100 O, and a uniform background cancels any charge. Its O are matched to the perfect film's by the least movement, which also names any vacant site, and a distance from the defect is from the nearest of that site and its H. r²SCAN and LAK are meta-GGAs, and HSE06 is a screened hybrid. A shift is a core electron's binding energy, as XPS sees it, less its element's mean in the perfect cell. An initial-state shift has no hole, and is that of the depth of r²SCAN's 1s level, for the metals too. A shift with the hole comes from the cost in total energy of taking an electron from one atom's O 1s, In 3d, Ga 2p or Zn 2p shell and out of the cell, while the valence electrons relax, without spin, and the atoms and the other core electrons are held. That cost less the 1s level's depth is set against its mean over eight O, or two atoms of that metal, drawn at random from the perfect cell, and the difference is added to the initial-state shift. A defect's cell is aligned with the perfect one on the levels of the half of the atoms that lie furthest from the defect. The atoms described are any hydroxyl's O, the nearest metal to any H on metal and, where electrons are trapped, the nearby metal or pair of metals whose spheres gain most s electrons in r²SCAN. Beside an H, those must also match the metals that hold the electrons in our DFT code. If that leaves no O or no metal, the most changed one is added, which is that within 4 Å whose 1s level the defect moves most, up or down. In, Ga and Zn count as bonded to O within 2.65, 2.35 and 2.5 Å, and to H within 2.45, 2.2 and 2.25, and H to O within 1.3. An initial-state shift can have the wrong sign beside a defect: in our first 450 or so defects, r²SCAN's hole added 0.4 to 1.0 eV at a hydroxyl, and took 0.3 to 1.0 eV from a metal with trapped electrons, 0.2 ± 0.1 from a hydride's metal and 0.1 ± 0.2 from an O beside a vacancy. Beside a charged defect that was alone, with no free carriers, the shifts would be roughly 0.2 eV higher for each positive charge and lower for each negative one, which can be 100% of them, and that isn't added. The few drawn atoms leave the zero of the shifts with a hole unsure by about 0.04 eV, or 8% of a shift of 0.5 eV. In five defects' cells, a cutoff of 600 eV or four k-points moved r²SCAN's shifts by at most 0.01 eV, or 2% of their mean size. Between gases, such shifts were within about 5% of those of PySCF with all electrons, though each metal had only two or three gases. No larger cell was tried, and no second code has repeated a film. Against hydroxyls' measured O 1s shifts in eight crystalline hydroxides and oxyhydroxides, r²SCAN's were 14% (0.16 eV) off on average, mostly too small, which passes our bar of 25%. LAK's and HSE06's were 12% off. In amorphous InGaZnO₄, ZnGa₂O₄ and ZnAl₂O₄, seven separations of O 1s from a metal's line, less the same in that metal's own oxide, were 92% (0.23 eV) off in r²SCAN, which misses that bar, though the sources themselves scatter by 0.1 to 0.3 eV. The shifts of metal–metal bonds in GaSe and InSe had the right sign and were 33% too small, but are too few for a test. No shift at a vacancy or a hydride was checked."], "members": [{"member": "cell 1, site 123", "note": "Its form leaves a lasting rearrangement of the film.", "r²SCAN": 0.02}, {"member": "cell 6, site 131", "r²SCAN": 0.0}]}, {"quantity": "the change from the perfect film in the number of the cell's O other than a hydroxyl's with an initial-state shift of over +0.8 eV at charge 0", "methods_and_checks": ["Plane-wave PAW DFT in VASP 6.6.1, with the potentials In_d, Ga_d_GW, Zn, O and H, at 450 eV, in a periodic amorphous cell of about 72 metal atoms, made self-consistent at the one k-point (¼, ¼, ¼). Each run begins with a rough one in PBEsol, which in a charged cell gives a BRMIX warning, as it starts from neutral atoms. Every run is a single point at a structure that r²SCAN relaxed in our DFT code, in a cell that a learned potential had quenched. A defect's structure is a minimum from a search about one site. It needn't be the lowest there, nor its charge the stable one. The cell has one defect for about 100 O, and a uniform background cancels any charge. Its O are matched to the perfect film's by the least movement, which also names any vacant site, and a distance from the defect is from the nearest of that site and its H. r²SCAN and LAK are meta-GGAs, and HSE06 is a screened hybrid. A shift is a core electron's binding energy, as XPS sees it, less its element's mean in the perfect cell. An initial-state shift has no hole, and is that of the depth of r²SCAN's 1s level, for the metals too. A shift with the hole comes from the cost in total energy of taking an electron from one atom's O 1s, In 3d, Ga 2p or Zn 2p shell and out of the cell, while the valence electrons relax, without spin, and the atoms and the other core electrons are held. That cost less the 1s level's depth is set against its mean over eight O, or two atoms of that metal, drawn at random from the perfect cell, and the difference is added to the initial-state shift. A defect's cell is aligned with the perfect one on the levels of the half of the atoms that lie furthest from the defect. The atoms described are any hydroxyl's O, the nearest metal to any H on metal and, where electrons are trapped, the nearby metal or pair of metals whose spheres gain most s electrons in r²SCAN. Beside an H, those must also match the metals that hold the electrons in our DFT code. If that leaves no O or no metal, the most changed one is added, which is that within 4 Å whose 1s level the defect moves most, up or down. In, Ga and Zn count as bonded to O within 2.65, 2.35 and 2.5 Å, and to H within 2.45, 2.2 and 2.25, and H to O within 1.3. An initial-state shift can have the wrong sign beside a defect: in our first 450 or so defects, r²SCAN's hole added 0.4 to 1.0 eV at a hydroxyl, and took 0.3 to 1.0 eV from a metal with trapped electrons, 0.2 ± 0.1 from a hydride's metal and 0.1 ± 0.2 from an O beside a vacancy. Beside a charged defect that was alone, with no free carriers, the shifts would be roughly 0.2 eV higher for each positive charge and lower for each negative one, which can be 100% of them, and that isn't added. The few drawn atoms leave the zero of the shifts with a hole unsure by about 0.04 eV, or 8% of a shift of 0.5 eV. In five defects' cells, a cutoff of 600 eV or four k-points moved r²SCAN's shifts by at most 0.01 eV, or 2% of their mean size. Between gases, such shifts were within about 5% of those of PySCF with all electrons, though each metal had only two or three gases. No larger cell was tried, and no second code has repeated a film. Against hydroxyls' measured O 1s shifts in eight crystalline hydroxides and oxyhydroxides, r²SCAN's were 14% (0.16 eV) off on average, mostly too small, which passes our bar of 25%. LAK's and HSE06's were 12% off. In amorphous InGaZnO₄, ZnGa₂O₄ and ZnAl₂O₄, seven separations of O 1s from a metal's line, less the same in that metal's own oxide, were 92% (0.23 eV) off in r²SCAN, which misses that bar, though the sources themselves scatter by 0.1 to 0.3 eV. The shifts of metal–metal bonds in GaSe and InSe had the right sign and were 33% too small, but are too few for a test. No shift at a vacancy or a hydride was checked."], "members": [{"member": "cell 1, site 123", "note": "Its form leaves a lasting rearrangement of the film.", "r²SCAN": 0.0}, {"member": "cell 6, site 131", "r²SCAN": 0.0}]}, {"quantity": "the O 1s shift of a hydroxyl's O at charge 0, with the hole, in eV", "methods_and_checks": ["Plane-wave PAW DFT in VASP 6.6.1, with the potentials In_d, Ga_d_GW, Zn, O and H, at 450 eV, in a periodic amorphous cell of about 72 metal atoms, made self-consistent at the one k-point (¼, ¼, ¼). Each run begins with a rough one in PBEsol, which in a charged cell gives a BRMIX warning, as it starts from neutral atoms. Every run is a single point at a structure that r²SCAN relaxed in our DFT code, in a cell that a learned potential had quenched. A defect's structure is a minimum from a search about one site. It needn't be the lowest there, nor its charge the stable one. The cell has one defect for about 100 O, and a uniform background cancels any charge. Its O are matched to the perfect film's by the least movement, which also names any vacant site, and a distance from the defect is from the nearest of that site and its H. r²SCAN and LAK are meta-GGAs, and HSE06 is a screened hybrid. A shift is a core electron's binding energy, as XPS sees it, less its element's mean in the perfect cell. An initial-state shift has no hole, and is that of the depth of r²SCAN's 1s level, for the metals too. A shift with the hole comes from the cost in total energy of taking an electron from one atom's O 1s, In 3d, Ga 2p or Zn 2p shell and out of the cell, while the valence electrons relax, without spin, and the atoms and the other core electrons are held. That cost less the 1s level's depth is set against its mean over eight O, or two atoms of that metal, drawn at random from the perfect cell, and the difference is added to the initial-state shift. A defect's cell is aligned with the perfect one on the levels of the half of the atoms that lie furthest from the defect. The atoms described are any hydroxyl's O, the nearest metal to any H on metal and, where electrons are trapped, the nearby metal or pair of metals whose spheres gain most s electrons in r²SCAN. Beside an H, those must also match the metals that hold the electrons in our DFT code. If that leaves no O or no metal, the most changed one is added, which is that within 4 Å whose 1s level the defect moves most, up or down. In, Ga and Zn count as bonded to O within 2.65, 2.35 and 2.5 Å, and to H within 2.45, 2.2 and 2.25, and H to O within 1.3. An initial-state shift can have the wrong sign beside a defect: in our first 450 or so defects, r²SCAN's hole added 0.4 to 1.0 eV at a hydroxyl, and took 0.3 to 1.0 eV from a metal with trapped electrons, 0.2 ± 0.1 from a hydride's metal and 0.1 ± 0.2 from an O beside a vacancy. Beside a charged defect that was alone, with no free carriers, the shifts would be roughly 0.2 eV higher for each positive charge and lower for each negative one, which can be 100% of them, and that isn't added. The few drawn atoms leave the zero of the shifts with a hole unsure by about 0.04 eV, or 8% of a shift of 0.5 eV. In five defects' cells, a cutoff of 600 eV or four k-points moved r²SCAN's shifts by at most 0.01 eV, or 2% of their mean size. Between gases, such shifts were within about 5% of those of PySCF with all electrons, though each metal had only two or three gases. No larger cell was tried, and no second code has repeated a film. Against hydroxyls' measured O 1s shifts in eight crystalline hydroxides and oxyhydroxides, r²SCAN's were 14% (0.16 eV) off on average, mostly too small, which passes our bar of 25%. LAK's and HSE06's were 12% off. In amorphous InGaZnO₄, ZnGa₂O₄ and ZnAl₂O₄, seven separations of O 1s from a metal's line, less the same in that metal's own oxide, were 92% (0.23 eV) off in r²SCAN, which misses that bar, though the sources themselves scatter by 0.1 to 0.3 eV. The shifts of metal–metal bonds in GaSe and InSe had the right sign and were 33% too small, but are too few for a test. No shift at a vacancy or a hydride was checked."], "members": [{"member": "cell 1, site 123, O 137 (InZn2)", "note": "Its form leaves a lasting rearrangement of the film.", "r²SCAN": 1.44, "LAK": 1.56, "HSE06": 1.49}, {"member": "cell 6, site 131, O 131 (Zn3)", "r²SCAN": 1.9, "LAK": 2.03, "HSE06": 1.96}], "agreement": {"margin": 0.05, "all methods": {"on_each_member's_sign": {"agree": 2, "disagree": 0}, "on_each_pair's_order": {"agree": 1, "disagree": 0}}, "LAK against r²SCAN": {"on_each_member's_sign": {"agree": 2, "disagree": 0}, "on_each_pair's_order": {"agree": 1, "disagree": 0}, "mean_difference": 0.125, "mean_absolute_difference_as_percent_of_the_mean_size": 7.5, "mean_absolute_difference_in_changes_between_members_as_percent_of_their_mean_size": 2.2}, "HSE06 against r²SCAN": {"on_each_member's_sign": {"agree": 2, "disagree": 0}, "on_each_pair's_order": {"agree": 1, "disagree": 0}, "mean_difference": 0.055, "mean_absolute_difference_as_percent_of_the_mean_size": 3.3, "mean_absolute_difference_in_changes_between_members_as_percent_of_their_mean_size": 2.2}}}, {"quantity": "the Zn 2p shift of the nearest metal to an H on metal at charge 0, with the hole, in eV", "methods_and_checks": ["Plane-wave PAW DFT in VASP 6.6.1, with the potentials In_d, Ga_d_GW, Zn, O and H, at 450 eV, in a periodic amorphous cell of about 72 metal atoms, made self-consistent at the one k-point (¼, ¼, ¼). Each run begins with a rough one in PBEsol, which in a charged cell gives a BRMIX warning, as it starts from neutral atoms. Every run is a single point at a structure that r²SCAN relaxed in our DFT code, in a cell that a learned potential had quenched. A defect's structure is a minimum from a search about one site. It needn't be the lowest there, nor its charge the stable one. The cell has one defect for about 100 O, and a uniform background cancels any charge. Its O are matched to the perfect film's by the least movement, which also names any vacant site, and a distance from the defect is from the nearest of that site and its H. r²SCAN and LAK are meta-GGAs, and HSE06 is a screened hybrid. A shift is a core electron's binding energy, as XPS sees it, less its element's mean in the perfect cell. An initial-state shift has no hole, and is that of the depth of r²SCAN's 1s level, for the metals too. A shift with the hole comes from the cost in total energy of taking an electron from one atom's O 1s, In 3d, Ga 2p or Zn 2p shell and out of the cell, while the valence electrons relax, without spin, and the atoms and the other core electrons are held. That cost less the 1s level's depth is set against its mean over eight O, or two atoms of that metal, drawn at random from the perfect cell, and the difference is added to the initial-state shift. A defect's cell is aligned with the perfect one on the levels of the half of the atoms that lie furthest from the defect. The atoms described are any hydroxyl's O, the nearest metal to any H on metal and, where electrons are trapped, the nearby metal or pair of metals whose spheres gain most s electrons in r²SCAN. Beside an H, those must also match the metals that hold the electrons in our DFT code. If that leaves no O or no metal, the most changed one is added, which is that within 4 Å whose 1s level the defect moves most, up or down. In, Ga and Zn count as bonded to O within 2.65, 2.35 and 2.5 Å, and to H within 2.45, 2.2 and 2.25, and H to O within 1.3. An initial-state shift can have the wrong sign beside a defect: in our first 450 or so defects, r²SCAN's hole added 0.4 to 1.0 eV at a hydroxyl, and took 0.3 to 1.0 eV from a metal with trapped electrons, 0.2 ± 0.1 from a hydride's metal and 0.1 ± 0.2 from an O beside a vacancy. Beside a charged defect that was alone, with no free carriers, the shifts would be roughly 0.2 eV higher for each positive charge and lower for each negative one, which can be 100% of them, and that isn't added. The few drawn atoms leave the zero of the shifts with a hole unsure by about 0.04 eV, or 8% of a shift of 0.5 eV. In five defects' cells, a cutoff of 600 eV or four k-points moved r²SCAN's shifts by at most 0.01 eV, or 2% of their mean size. Between gases, such shifts were within about 5% of those of PySCF with all electrons, though each metal had only two or three gases. No larger cell was tried, and no second code has repeated a film. Against hydroxyls' measured O 1s shifts in eight crystalline hydroxides and oxyhydroxides, r²SCAN's were 14% (0.16 eV) off on average, mostly too small, which passes our bar of 25%. LAK's and HSE06's were 12% off. In amorphous InGaZnO₄, ZnGa₂O₄ and ZnAl₂O₄, seven separations of O 1s from a metal's line, less the same in that metal's own oxide, were 92% (0.23 eV) off in r²SCAN, which misses that bar, though the sources themselves scatter by 0.1 to 0.3 eV. The shifts of metal–metal bonds in GaSe and InSe had the right sign and were 33% too small, but are too few for a test. No shift at a vacancy or a hydride was checked."], "members": [{"member": "cell 1, site 123, Zn 38 (3 O and 1 H)", "note": "Its form leaves a lasting rearrangement of the film.", "r²SCAN": 0.15, "LAK": 0.14, "HSE06": 0.12}, {"member": "cell 6, site 131, Zn 27 (3 O and 1 H)", "r²SCAN": 0.12, "LAK": 0.08, "HSE06": 0.12}], "agreement": {"margin": 0.05, "all methods": {"on_each_member's_sign": {"agree": 2, "disagree": 0}, "on_each_pair's_order": {"agree": 0, "disagree": 0, "too_close_to_tell": 1}}, "LAK against r²SCAN": {"on_each_member's_sign": {"agree": 2, "disagree": 0}, "on_each_pair's_order": {"agree": 0, "disagree": 0, "too_close_to_tell": 1}, "mean_difference": -0.025, "mean_absolute_difference_as_percent_of_the_mean_size": 18.5, "mean_absolute_difference_in_changes_between_members_as_percent_of_their_mean_size": null}, "HSE06 against r²SCAN": {"on_each_member's_sign": {"agree": 2, "disagree": 0}, "on_each_pair's_order": {"agree": 0, "disagree": 0, "too_close_to_tell": 1}, "mean_difference": -0.015, "mean_absolute_difference_as_percent_of_the_mean_size": 11.1, "mean_absolute_difference_in_changes_between_members_as_percent_of_their_mean_size": null}}}]}